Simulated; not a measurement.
{"formula": "Y3SbAs2", "space_group": "Immm", "property": "band gap", "method": {"name": "HSE06, without phonons or spin–orbit coupling, but for the values that name the coupling", "program": "dft", "known_error": "In our tests HSE06 closed several narrow gaps, of up to 0.3 eV, and an optical one of 0.75 eV. A zero can also be false where the real crystal has a lower symmetry."}, "structure": {"cell": {"a": 4.175, "b": 5.956, "c": 12.614}, "sites": [["Y", "2a", 0, 0, 0], ["Y", "4i", 0, 0, 0.3229], ["Sb", "2d", 0.5, 0, 0.5], ["As", "4j", 0.5, 0, 0.1646]], "relaxed_in": "r²SCAN+rVV10", "starting_structure": "a calculated one from the Alexandria database"}, "values": {"band_gap_eV": 0.0, "band_gap_with_spin_orbit_eV": 0.0}, "ground_state": {"method": "r²SCAN+rVV10", "program": "dft", "energy_above_hull_meV_per_atom": 31, "band_gap_eV": 0.0, "band_gap_with_spin_orbit_eV": 0.0, "magnetic_order": "none"}, "notes_on_the_results": {"notes": ["When HSE06 is made self-consistent with spin–orbit coupling, there is still no gap."]}, "run_times": {"this_property": ["HSE06 single point with band energies (6 atoms, 135 k-points, bands at 5 k-points): 19 s on 16 vCPUs (Intel Xeon).", "r²SCAN+SOC single point with band energies (6 atoms, 200 k-points, with a search for the band edges over many further k-points): 15 s on 16 vCPUs (Intel Xeon).", "HSE06+SOC single point with band energies (6 atoms, 135 k-points, bands at 2 k-points): 92 s on 16 vCPUs (AMD EPYC).", "r²SCAN single point, 2 runs (6 atoms): 8 s (64 k-points) and 17 s (560 k-points) on 4 vCPUs (Intel Xeon).", "r²SCAN single point with band energies (6 atoms, 320 k-points, bands at 233 k-points): 21 s on 16 vCPUs (Intel Xeon).", "Together these used 41 vCPU-minutes."]}}